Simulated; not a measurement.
{"series": "Loss of CF3 from Ti(CF3)Z3 as a radical, in the gas", "what_changes": "the ligand Z, which stays", "about": "These values are gathered from the members' own records, and the series may have further members that aren't given here. A pair of members is compared in the methods that have both. The methods disagree on it if two put it in opposite orders, each by more than any stated margin, and it's otherwise too close to tell if one is within that margin. Signs are counted likewise. A percentage is null where the mean size is within the margin. Agreement between methods doesn't show that they're right.", "quantities": [{"quantity": "the reaction's enthalpy at 298 K, in kJ/mol", "methods_and_checks": ["Single points, in Gaussian bases, on PBE0-D3(BJ) structures, with shared vibrational and spin–orbit terms. CCSD(T) is in a triple-zeta basis, with MP2's correction to quadruple zeta. A member may never have been made. The check that follows covers only the members that are marked as within it. On 30 measured transition metals' bond enthalpies (nearly all to F, Cl or methyl, and none of them to Zr or Hf), ωB97M-V is off by a mean of 18 kJ/mol (4.8%), and passes the marks that were set beforehand."], "members": [{"member": "Ti(CF3)Cl3 (Z = Cl)", "note": "It's within the check.", "ωB97M-V": 181.2, "PBE0-D3(BJ)": 176.8, "r²SCAN-D4": 203.0, "ωB97M(2)": 197.2, "CCSD(T)": 199.5}, {"member": "Ti(CF3)(NMe2)3 (Z = NMe2, dimethylamido)", "note": "It's within the check.", "ωB97M-V": 301.4, "PBE0-D3(BJ)": 284.6, "r²SCAN-D4": 299.8, "ωB97M(2)": 317.5, "CCSD(T)": 320.0}, {"member": "Ti(CF3)(OMe)3 (Z = OMe, methoxo)", "note": "It's within the check.", "ωB97M-V": 251.1, "PBE0-D3(BJ)": 239.8, "r²SCAN-D4": 257.9, "ωB97M(2)": 260.8, "CCSD(T)": 262.1}], "agreement": {"margin": 4.0, "all methods": {"on_each_member's_sign": {"agree": 3, "disagree": 0}, "on_each_pair's_order": {"agree": 3, "disagree": 0}}, "PBE0-D3(BJ) against ωB97M-V": {"on_each_member's_sign": {"agree": 3, "disagree": 0}, "on_each_pair's_order": {"agree": 3, "disagree": 0}, "mean_difference": -10.8, "mean_absolute_difference_as_percent_of_the_mean_size": 4.4, "mean_absolute_difference_in_changes_between_members_as_percent_of_their_mean_size": 10.3}, "r²SCAN-D4 against ωB97M-V": {"on_each_member's_sign": {"agree": 3, "disagree": 0}, "on_each_pair's_order": {"agree": 3, "disagree": 0}, "mean_difference": 9.0, "mean_absolute_difference_as_percent_of_the_mean_size": 4.1, "mean_absolute_difference_in_changes_between_members_as_percent_of_their_mean_size": 19.5}, "ωB97M(2) against ωB97M-V": {"on_each_member's_sign": {"agree": 3, "disagree": 0}, "on_each_pair's_order": {"agree": 3, "disagree": 0}, "mean_difference": 13.9, "mean_absolute_difference_as_percent_of_the_mean_size": 5.7, "mean_absolute_difference_in_changes_between_members_as_percent_of_their_mean_size": 5.3}, "CCSD(T) against ωB97M-V": {"on_each_member's_sign": {"agree": 3, "disagree": 0}, "on_each_pair's_order": {"agree": 3, "disagree": 0}, "mean_difference": 16.0, "mean_absolute_difference_as_percent_of_the_mean_size": 6.5, "mean_absolute_difference_in_changes_between_members_as_percent_of_their_mean_size": 6.3}}}, {"quantity": "the length of the bond that breaks, in Å", "methods_and_checks": ["Relaxed in PBE0-D3(BJ), in the DFT code. On 33 measured gas-phase bond lengths, PBE0-D3(BJ) is off by a mean of 0.009 Å (0.5%), and passes the marks that were set beforehand."], "members": [{"member": "Ti(CF3)Cl3 (Z = Cl)", "PBE0-D3(BJ)": 2.132}, {"member": "Ti(CF3)(NMe2)3 (Z = NMe2, dimethylamido)", "PBE0-D3(BJ)": 2.19}, {"member": "Ti(CF3)(OMe)3 (Z = OMe, methoxo)", "PBE0-D3(BJ)": 2.158}]}]}